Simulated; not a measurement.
{"formula": "Ba2Pd5B4", "space_group": "C2/m", "property": "plasma frequency and Fermi velocity", "method": {"name": "r²SCAN", "program": "The DFT code and BoltzTraP2 26.3.1", "known_error": "In our tests on 28 metals, its plasma frequencies missed the measured ones by 13% in the median and were mostly too high, most of all in the magnets Fe and FeSn, at 1.7 and 2.6 times the measured."}, "notes": ["BoltzTraP2 interpolated the bands from 6680 irreducible k-points. The sums over the Fermi surface are at 300 K, without spin–orbit coupling. The plasma frequency is Drude's, unscreened. All electrons are taken to have one mean free path λ, which isn't calculated. Correlations that make electrons heavier are left out."], "values": {"plasma_frequency_eV": 2.96, "rms_fermi_velocity_1e5_m_per_s": 4.24, "resistivity_times_mean_free_path_1e-16_ohm_m2": 26.7, "lowest_plasma_frequency_eV": 1.39, "highest_plasma_frequency_eV": 3.98, "resistivity_times_mean_free_path_along_best_axis_1e-16_ohm_m2": 16.3, "resistivity_times_mean_free_path_along_worst_axis_1e-16_ohm_m2": 72.9}, "structure": {"cell": {"a": 10.347, "b": 5.626, "c": 7.579, "beta": 125.17}, "sites": [["Ba", "4i", 0.2788, 0, 0.868], ["Pd", "2a", 0, 0, 0], ["Pd", "8j", 0.0787, 0.2447, 0.3712], ["B", "4i", 0.2242, 0, 0.3334], ["B", "4i", 0.4051, 0, 0.3929]], "relaxed_in": "r²SCAN", "starting_structure": "a calculated one from the Alexandria database"}, "ground_state": {"method": "r²SCAN", "program": "dft", "energy_above_hull_meV_per_atom": 90, "magnetic_order": "none"}, "notes_on_the_results": {"notes": ["The plasma frequency is 3.98 eV along a, 2.91 along b and 1.39 normal to the ab plane, with a root mean square of 2.96. On their own k-mesh, these sums have 0.31 states per eV and atom at the Fermi level.", "The resistivity times λ is 16.3 × 10⁻¹⁶ Ω m² at 3° from a, 26.9 along b and 72.9 at 3° from the normal to the ab plane, with a harmonic mean of 26.7."]}, "run_times": {"this_property": ["r²SCAN single point with band energies, 14 runs (11 atoms, 288 k-points): from 8 s (bands at 114 k-points) to 90 s (bands at 1,240 k-points) on 16 vCPUs, summing to 5.7 min.", "BoltzTraP2, band interpolation and Boltzmann transport, 4 runs (11 atoms, 4 bands): from 5 s (114 irreducible k-points) to 51 s (2,480 irreducible k-points) on 4 vCPUs (AMD EPYC), summing to 69 s.", "BoltzTraP2, band interpolation and Boltzmann transport (11 atoms, 4 bands, 6,680 irreducible k-points): 3.4 min on 32 vCPUs (AMD EPYC).", "Together these used 3.4 vCPU-hours."]}}